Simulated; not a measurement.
{"formula": "Ni2VS3", "space_group": "P2_1/m", "property": "plasma frequency and Fermi velocity", "method": {"name": "r²SCAN+rVV10", "program": "The DFT code and BoltzTraP2 26.3.1", "known_error": "In our tests on 28 metals, its plasma frequencies missed the measured ones by 13% in the median and were mostly too high, most of all in the magnets Fe and FeSn, at 1.7 and 2.6 times the measured."}, "notes": ["BoltzTraP2 interpolated the bands from 2153 irreducible k-points. The sums over the Fermi surface are at 300 K, without spin–orbit coupling. The plasma frequency is Drude's, unscreened. All electrons are taken to have one mean free path λ, which isn't calculated. Correlations that make electrons heavier are left out.", "These are the figures of the magnetic order that is given, and can change much with that order.", "The remaining notes are on the crystal's structure and ground state.", "Without a U, r²SCAN+rVV10 can turn an insulating sulfide or selenide with moments into a metal, as r²SCAN did GaV₄S₈ in our tests, though most such metals had no gap in HSE06 either."], "caution": "The crystal's structure or ground state is in some doubt; see the notes after the results.", "values": {"plasma_frequency_eV": 1.89, "rms_fermi_velocity_1e5_m_per_s": 2.17, "resistivity_times_mean_free_path_1e-16_ohm_m2": 33.3, "lowest_plasma_frequency_eV": 0.87, "highest_plasma_frequency_eV": 2.82, "resistivity_times_mean_free_path_along_best_axis_1e-16_ohm_m2": 16.5, "resistivity_times_mean_free_path_along_worst_axis_1e-16_ohm_m2": 114, "spin_polarisation_of_current_percent": 22}, "structure": {"cell": {"a": 6.41, "b": 3.385, "c": 9.054, "beta": 100.91}, "sites": [["Ni", "2e", 0.0749, 0.25, 0.423], ["Ni", "2e", 0.6008, 0.25, 0.0854], ["V", "2e", 0.2206, 0.25, 0.7086], ["S", "2e", 0.5583, 0.25, 0.8308], ["S", "2e", 0.7273, 0.25, 0.4823], ["S", "2e", 0.949, 0.25, 0.1761]], "relaxed_in": "r²SCAN+rVV10", "starting_structure": "a calculated one from the Alexandria database"}, "ground_state": {"method": "r²SCAN+rVV10", "program": "dft", "energy_above_hull_meV_per_atom": 113, "magnetic_order": "ferrimagnetic", "kind_of_order_is_decided_in_this_method": false}, "notes_on_the_results": {"notes": ["The plasma frequency is 2.82 eV along b, 1.40 at 24° from the normal to the bc plane and 0.87 at 7° from [10−1], with a root mean square of 1.89.", "The resistivity times λ is 16.5 × 10⁻¹⁶ Ω m² along b, 48.2 at 23° from the normal to the bc plane and 114 at 8° from [10−1], with a harmonic mean of 33.3.", "The mean plasma frequency is 1.47 eV for the majority spin and 1.18 eV for the minority spin, which add in squares. In these sums the two spins have 0.19 and 0.27 states per eV and atom, with root-mean-square velocities of 2.64 and 1.77 × 10⁵ m/s. With one relaxation time, the current's spin polarisation is 22%, in favour of the majority spin.", "The remaining notes are on the crystal's structure and ground state.", "DFT often gives a metal weak moments that the real one lacks, so this one's may not be real."]}, "run_times": {"this_property": ["r²SCAN+rVV10 single point with band energies, 11 runs (12 atoms, 480 k-points, spin-polarised): from 30 s (bands at 116 k-points) to 73 s (bands at 538 k-points) on 16 vCPUs (AMD EPYC), summing to 8.2 min.", "BoltzTraP2, band interpolation and Boltzmann transport, 4 runs (12 atoms, 13 bands): from 4 s (116 irreducible k-points) to 24 s (2,153 irreducible k-points) on 4 vCPUs (AMD EPYC), summing to 39 s.", "Together these used 2.2 vCPU-hours."]}}